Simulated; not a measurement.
{"formula": "Sr2ZnMoO6", "space_group": "I4/m", "property": "elastic stiffness", "method": {"name": "r²SCAN, from the stresses under small strains with the atoms relaxed, at 0 K", "program": "dft", "known_error": "In our tests of r²SCAN on semiconductors and insulators without moments, the bulk modulus was typically 6% from the measured one (167 crystals), and the shear modulus 4%, mostly too high (57)."}, "notes": ["The remaining notes are on the crystal's structure and ground state.", "The gap in r²SCAN is typically 20 to 30% too narrow, by our tests."], "caution": "Some of these results are doubtful; see the notes after them.", "values": {"bulk_modulus_GPa": null, "shear_modulus_GPa": null, "young_modulus_GPa": null, "poisson_ratio": null, "elastically_stable": null, "elastic_constants_GPa": null, "density_g_per_cm3": 5.79}, "structure": {"cell": {"a": 5.562, "c": 8.019}, "sites": [["Sr", "4d", 0, 0.5, 0.25], ["Zn", "2a", 0, 0, 0], ["Mo", "2b", 0, 0, 0.5], ["O", "4e", 0, 0, 0.2607], ["O", "8h", 0.2188, 0.3021, 0]], "relaxed_in": "r²SCAN", "starting_structure": "a measured one from the Crystallography Open Database"}, "ground_state": {"method": "r²SCAN", "program": "dft", "energy_above_hull_meV_per_atom": 3, "magnetic_order": "none"}, "notes_on_the_results": {"notes": ["A strain of about 1% moves atoms by up to 0.23 Å, too far for the stresses to be taken as linear in it, so there are no reliable elastic constants. The crystal is very soft along that motion, or unstable. Atoms of the site O2, counting that element's sites in the structure's order, move furthest, one of them roughly along [012], under the strain ε₃ = −1%, ε₄ = −1.5%, ε₆ = −1.5% (x along a and y in the plane of a and b).", "A linear fit to the stresses all the same gives, in GPa, C₁₁ = 239, C₁₂ = 77.7, C₁₃ = 134, C₃₃ = 186, C₄₄ = 45.0, C₆₆ = 43.1, C₁₆ = 6.1 (atoms relaxed under strains of about 1%, x along a and y in the plane of a and b). Hill's mean of those gives a bulk modulus of 151 GPa and a shear modulus of 44.9 GPa. These numbers may be far off, and don't count as results."]}, "run_times": {"this_property": ["r²SCAN relaxation in a fixed cell for the elastic constants, 4 runs (10 atoms, 144 k-points): from 16 s (4 steps) to 62 s (16 steps) on 16 vCPUs (AMD EPYC), summing to 2.6 min."]}}